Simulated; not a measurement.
{"step": "Ta(NH3)Br* → Ta(NH2)Br* + H*", "face": "ε-TaN(10-11)", "about": "Part of a network of reactions for the thermal atomic layer deposition of TaN on itself. The slab was cut from the crystal at rev-vdW-DF2's lattice (a = 5.210, c = 2.913 Å), and is 9.2 Å thick, with its lowest 58% of atoms held and N outermost. In rev-vdW-DF2 it had the lowest surface energy of 12 endings with the film's own formula, of 4 low-index faces that aren't polar, each in its smallest cell. In rev-vdW-DF2's tests of this slab with Cl, CO and an adatom, a finer k-mesh than the energies' moved an energy of adsorption by up to 0.02 eV (0.7%), a wider cell (where the site was the same) by 0.006 eV (0.3%), and more held layers by 0.03 eV (1.1%), where the percentages are of those energies' mean size. Vibrations are taken on a rigid slab, so by the reduced mass the stretch of a bond to one of its N, other than H's, can be a quarter or more too low. The film is taken to be this form of the crystal, though it may grow in another, or be amorphous.", "method": "Plane-wave PAW DFT in our DFT code. rev-vdW-DF2 made the structures and vibrations, from starts that learned potentials proposed, and r²SCAN+rVV10, optB88-vdW and RPBE are single points on those structures. optB88-vdW is close kin to rev-vdW-DF2, so their agreement shows little, and RPBE has no dispersion, so it binds large fragments too weakly. A star marks what is adsorbed. Each fragment is alone in its cell on a clean face, where a film that grows is crowded and rough. Energies are electronic, with no zero-point energy unless they say so. The slab is Ta48N48, with its lowest 56 atoms held, in a cell of 1.12 nm² by 25 Å, with a dipole correction. Its k-mesh is 2×2 shifted for structures and 3×3 shifted for energies, which are extrapolated from a Gaussian smearing of 0.2 eV. Each energy had a search for lower electronic states. rev-vdW-DF2's also tested for a magnet, and the other methods have spin only where it found one. Wavenumbers are with the slab held still, so by the reduced mass the stretch of a bond to one of its atoms is too low, by up to about half where that atom is much the lighter. Reactants and products are each at their lowest found, and apart, from runs that aren't among those timed here. Atoms count as bonded within 1.22 times the sum of their covalent radii plus 0.1 Å, and hollows of different stacking aren't told apart.", "search": "The learned potential PET-MAD began 18 scans and 40 guesses with the bonds half made, and refined the lowest, which it also tried at 24 other places. Another learned potential climbed from 32 copies of the lowest tops. DFT tried 2 of the lowest paths, and a lower one may exist. Moves between sites and conformers are taken to be faster than the step. One calculator jumped between all these structures, which is the likely cause of any warning on its trajectory's energy.", "known_errors": ["Against 15 barriers of small molecules on Ru, Rh, Ir and NiAl, derived from measurements (three are those of functionals that match molecular beams, one of them RPBE), the mean absolute error was 0.41 eV (46% of the mean size) in rev-vdW-DF2, 0.50 (55%) in r²SCAN+rVV10, 0.35 (39%) in optB88-vdW and 0.16 (18%) in RPBE. On average rev-vdW-DF2 put the 7 from the gas 0.56 eV (77%) too low, the 5 splittings on the surface 0.29 eV (31%) too low and the 3 recombinations 0.28 eV (22%) too high. In rev-vdW-DF2, 29 differences between them of over 0.2 eV (0.87 on average) were 58% off, and 86% had the right sign. So rev-vdW-DF2 missed our pass mark (0.2 eV and 25%, with differences under 50% off and 85% right in sign). RPBE met it. Trends between faces are barely tested. No measured case had a halogen, a precursor or a large ligand, or was on Mo or a silicide.", "In all 26 whole reactions that were checked against tabulated enthalpies (of metal halides, carbonyls and RuO₄), all four methods put the way from the gaseous precursor to the film too far uphill, by a mean 1.6 to 1.9 eV a molecule (47% to 57% of the mean size). Their spread doesn't show this error, and how it's shared among the steps is unknown.", "A random 162 steps were searched again on PET-MAD alone, about three times as hard and from another seed. In rev-vdW-DF2 its top was over 0.1 eV lower (about 14% of a typical barrier) in 24, and that much higher in 11. Only 10 of the lower ones were converged saddles that lead to the products, and those were at most 0.5 eV lower.", "As a test of the program alone, VASP made r²SCAN+rVV10 single points on the same structures for 1099 steps of smaller fragments without spin. Its barriers differed from our DFT code's by a mean 0.004 eV (0.6% of their mean size), and by at most 0.03."], "outcome": "The top is a saddle that was converged on DFT's forces, with a negative curvature along its mode. DFT relaxations from its two sides gave the structures before and after it. Those could stop at 0.05 eV/Å, so either may be a shelf and no true minimum.", "top_above_the_reactants_eV": {"rev-vdW-DF2": 0.54, "r²SCAN+rVV10": 0.56, "optB88-vdW": 0.61, "RPBE": 0.67, "range": "0.13 eV, 22% of their mean size (0.07 eV without RPBE)"}, "reaction_energy_eV": {"rev-vdW-DF2": -1.55, "r²SCAN+rVV10": -1.63, "optB88-vdW": -1.55, "RPBE": -1.38, "range": "0.25 eV, 16% of their mean size (0.08 eV without RPBE)", "signs": "agree"}, "rates": {"about": "By transition-state theory, at kT/h over the highest in free energy of the top and the two sides, with no tunnelling, diffusion or count of equivalent paths. Where two fragments meet, a constant is per site, and is to be multiplied by both coverages. The adsorbate's atoms vibrate harmonically on a rigid slab, with imaginary modes and those under 50 cm⁻¹ raised to that, which understates the entropy of what is loosely bound.", "°C": [200, 300, 400], "forward": {"rev-vdW-DF2_zero_point_change_to_the_top_eV": -0.14, "rev-vdW-DF2_prefactor_over_the_top_at_300_°C_per_s": "8.7e+11", "log10_rate_constant_per_s": {"rev-vdW-DF2": [7.7, 8.5, 9.0], "r²SCAN+rVV10": [7.4, 8.2, 8.8], "optB88-vdW": [7.0, 7.9, 8.5], "RPBE": [6.4, 7.3, 8.0], "range": [1.3, 1.2, 1.0], "range_without_RPBE": [0.7, 0.6, 0.5]}}, "backward": {"rev-vdW-DF2_zero_point_change_to_the_top_eV": -0.03, "rev-vdW-DF2_prefactor_over_the_top_at_300_°C_per_s": "1.0e+13", "log10_rate_constant_per_s": {"rev-vdW-DF2": [-9.0, -5.1, -2.3], "r²SCAN+rVV10": [-10.1, -6.0, -3.1], "optB88-vdW": [-9.8, -5.7, -2.9], "RPBE": [-8.5, -4.7, -2.0], "range": [1.6, 1.3, 1.1], "range_without_RPBE": [1.1, 0.9, 0.8]}}}, "in_rev-vdW-DF2": {"apart": {"Ta(NH3)Br*": "Ta to 2 N and 4 Ta", "Ta(NH2)Br*": "Ta to 2 N and 4 Ta; N to 1 Ta", "H*": "H to 2 Ta"}, "along_the_path": {"before": {"eV_against_the_top_on_the_structures_mesh": -0.22, "parting_N3–H5_Å": 1.05, "bonded": "Ta to 2 N and 4 Ta; N to 1 Ta"}, "top": {"eV_against_the_top_on_the_structures_mesh": 0.0, "parting_N3–H5_Å": 1.28, "bonded": "Ta to 2 N and 4 Ta; N to 1 Ta; H to 1 Ta"}, "after": {"eV_against_the_top_on_the_structures_mesh": -1.36, "parting_N3–H5_Å": 2.77, "bonded": "Ta to 2 N and 4 Ta; N to 1 Ta; H to 1 N"}}, "at_the_top": {"bonds_to_the_slab_Å": {"Ta1–N(s)": [1.96, 2.08], "Ta1–Ta(s)": [2.8, 2.96, 3.1, 3.4], "N3–Ta(s)": [2.29], "H5–Ta(s)": [2.1]}, "own_bonds_Å": {"Ta1–Br2": 2.5, "Ta1–N3": 2.45, "N3–H4": 1.03, "N3–H5": 1.28, "N3–H6": 1.02}, "bader_charge_e": 0.8, "bader_charges_e": {"Ta1": 1.44, "Br2": -0.6, "N3": -1.26, "H4": 0.38, "H5": 0.45, "H6": 0.39}, "work_function_eV": {"clean": 4.28, "with_it": 4.28}, "d_band_centre_of_the_bonded_atoms_when_clean_eV": 0.95, "largest_move_of_a_slab_atom_Å": 0.19, "wavenumbers_cm-1": "1291i 24 49 90 133 146 167 246 328 469 496 659 793 1368 1455 1553 3331 3425", "structure_Å": "Ta1 0.00 0.00 1.01; Br2 -0.53 0.20 3.44; N3 2.25 0.73 1.66; H4 1.98 1.65 2.01; H5 3.39 1.01 1.15; H6 2.43 0.11 2.46; Ta(s) -1.61 0.21 -1.27; Ta(s) 0.40 -2.45 -0.85; Ta(s) 0.35 2.82 -0.87; N(s) 0.47 0.78 -0.86; Ta(s) 2.52 0.10 -0.53; N(s) -1.12 -1.37 0.17"}}, "run_times": ["a search for a fragment's poses with the learned potential PET-MAD (102 atoms): 448 s on 16 vCPUs (AMD EPYC).", "a search for a step's saddles with the learned potential PET-MAD (102 atoms): 836 s on 16 vCPUs (AMD EPYC).", "rev-vdW-DF2 search for a saddle and its ends in our DFT code, with the learned potential PET-MAD choosing the steps (102 atoms): 1,194 s on 16 vCPUs (Intel Xeon).", "rev-vdW-DF2 relaxation of a slab in our DFT code (96 atoms): 72 s on 16 vCPUs (AMD EPYC).", "rev-vdW-DF2 single point on a slab in our DFT code, with a search for lower electronic states, 3 runs (96 to 102 atoms): 51 to 1,028 s each on 16 vCPUs (AMD EPYC, Intel Xeon).", "r²SCAN+rVV10 single point on a slab in our DFT code, with a search for lower electronic states, 2 runs (96 to 102 atoms): 221 to 514 s each on 16 vCPUs (AMD EPYC, Intel Xeon).", "optB88-vdW single point on a slab in our DFT code, with a search for lower electronic states, 2 runs (96 to 102 atoms): 78 to 87 s each on 16 vCPUs (AMD EPYC).", "RPBE single point on a slab in our DFT code, with a search for lower electronic states, 2 runs (96 to 102 atoms): 91 to 153 s each on 16 vCPUs (AMD EPYC, Intel Xeon).", "searches for saddles and their ends with a learned potential, and not DFT (102 atoms): 20 s on one shared H100.", "rev-vdW-DF2 force constants of an adsorbate by finite differences in our DFT code (102 atoms): 741 s on 16 vCPUs (AMD EPYC)."]}